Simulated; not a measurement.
{"formula": "Hf3TaAl2C2", "space_group": "P3m1", "property": "orbital make-up of the electronic states", "method": {"name": "r²SCAN, with Löwdin's projections of the states", "program": "our DFT code", "known_error": "In our tests on 61 crystals, our DFT code and VASP agreed within 0.05 eV on a centre and 1 point on a share nine times in ten, but another choice of orbitals often changes a share by 10 to 60% of itself, and typically moves a centre by 0.1 eV, or by 0.3 for an early metal's d and 0.7 for a metal's p."}, "notes": ["Our DFT code projects the states on free atoms' orbitals, made orthogonal by Löwdin's method, and our own script averages over energy, so counts and shares are approximate.", "A shell's centre is the mean energy of the middle 80% of its filled states, over all its element's atoms, and its marks are the means around their 10% and 90% points. Its count includes its share of the bonds, so a formally empty shell has one too.", "Energies are from the Fermi level, and states are counted down to −17 eV. A shell may have gaps between its marks, so its centre is a mean and needn't be a level. Weight in a distant band can pull a mark far out, and the centre too.", "Densities of states are of both spins, and are converged to about 5%, except beside narrow peaks and in dips. Those at the Fermi level are averaged over about 0.1 eV, so beside a steep edge they take in its tail.", "The rest of the states lies in shells that aren't named, such as most elements' outer s, or in no orbital, as between the atoms. Most metals' empty p shells aren't projected on, so their neighbours' counts and shares take in part of that weight.", "These states are calculated without spin–orbit coupling, which would split Hf 5d and Ta 5d."], "structure": {"cell": {"a": 3.205, "c": 14.269}, "sites": [["Hf", "1a", 0, 0, 0], ["Hf", "1a", 0, 0, 0.3291], ["Hf", "1b", "1/3", "2/3", 0.5076], ["Ta", "1b", "1/3", "2/3", 0.8253], ["Al", "1a", 0, 0, 0.671], ["Al", "1b", "1/3", "2/3", 0.1645], ["C", "1c", "2/3", "1/3", 0.4177], ["C", "1c", "2/3", "1/3", 0.9095]], "relaxed_in": "r²SCAN", "starting_structure": "a calculated one, made by putting other elements into a structure from the Materials Project or the Crystallography Open Database and relaxing it with the learned potential PET-OMat"}, "values": {"filled_shells": {"Hf 5d": {"electrons_per_atom": 3.0, "centre_eV": -2.75, "lower_mark_eV": null, "upper_mark_eV": -0.5}, "Ta 5d": {"electrons_per_atom": 3.9, "centre_eV": -3.01, "lower_mark_eV": null, "upper_mark_eV": -0.6}, "Al 3p": {"electrons_per_atom": 2.2, "centre_eV": -2.53, "lower_mark_eV": -6.3, "upper_mark_eV": -0.9}, "C 2p": {"electrons_per_atom": 3.3, "centre_eV": -3.82, "lower_mark_eV": -5.7, "upper_mark_eV": -2.2}}, "states_at_the_fermi_level_per_eV_per_atom": 0.31, "mean_states_per_eV_per_atom_in_ranges_from_the_fermi_level": {"−1.5 to 0 eV": 0.51, "−0.3 to 0 eV": 0.38, "0 to 0.3 eV": 0.23, "0 to 1.5 eV": 0.29}, "shares_at_the_fermi_level_percent": {"Hf 5d": 55, "Ta 5d": 23, "Al 3p": 11, "C 2p": 3, "the rest": 7}, "states_at_the_fermi_level_per_eV_per_atom_of_its_element": {"Hf 5d": 0.46, "Ta 5d": 0.58, "Al 3p": 0.14, "C 2p": 0.039}}, "ground_state": {"method": "r²SCAN", "program": "our DFT code", "energy_above_hull_meV_per_atom": 38, "magnetic_order": "none"}, "notes_on_the_results": {"notes": ["Part of Hf 5d lies far down, among the s bands, which pull its lower mark down to −7.8 eV, so that isn't given as a value.", "Part of Ta 5d lies far down, among the s bands, which pull its lower mark down to −7.5 eV, so that isn't given as a value.", "Within 1.5 eV of the Fermi level the density of states, per eV and atom and averaged over about 0.1 eV, is highest (0.90) at −1.25 eV. It stays above half of that from −2.63 to −0.73 eV, which reaches beyond those 1.5 eV. Within 1.5 eV of the Fermi level it is lowest (0.21) at +0.25 eV."]}, "run_times": {"this_property": ["Our DFT code, r²SCAN single point with density of states (8 atoms, 507 k-points, 2,880-point k-mesh for the density of states): 25 s on 16 vCPUs (AMD EPYC)."]}}